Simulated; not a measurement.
{"formula": "Na3MoO3N", "space_group": "Pmn2_1", "property": "Seebeck coefficient against doping and temperature", "of": {"carriers": "electrons"}, "method": {"name": "Boltzmann equation at a constant relaxation time, on HSE06's bands with spin–orbit coupling, as our own script fitted them to its levels and r²SCAN's", "program": "The DFT code and BoltzTraP2 26.3.1", "known_error": "In our only tests with gaps over 1 eV in r²SCAN, on three oxides and TiCoSb, whose gaps reach 2.2 eV, it fell short of all 14 measured coefficients, typically by a third."}, "notes": ["BoltzTraP2 interpolated the bands from 113 k-points that symmetry leaves distinct, and misses further points near the edges by about 1 meV.", "Each mass is that of one parabolic band with as many electrons and the same conductivity or Seebeck coefficient.", "The values without an axis are for grains of all orientations side by side.", "While one sign of carrier conducts, the coefficient depends on how the relaxation time changes with energy, and not on its length. The second set of values has scattering in proportion to the density of states, which in doped crystals missed measurements by more, nearly always falling short, and sometimes had the wrong sign.", "Doping only moves the Fermi level in the static crystal's bands, which is crude at 10²¹ per cm³. Phonon drag and polarons are left out, and whether the crystal can be so doped or so heated isn't calculated.", "The remaining notes are on the crystal's structure and ground state.", "In a wide-gap oxide of Ti, V, Nb, Ta, Mo or W, the gap in r²SCAN is typically 0 to 15% below the measured edge of absorption, by our tests."], "structure": {"cell": {"a": 7.281, "b": 6.204, "c": 5.554}, "sites": [["Na", "2a", 0, 0.1697, 0], ["Na", "4b", 0.2433, 0.329, 0.4977], ["Mo", "2a", 0, 0.8282, 0.4869], ["O", "2a", 0, 0.1101, 0.585], ["O", "4b", 0.208, 0.6875, 0.5868], ["N", "2a", 0, 0.8251, 0.1758]], "relaxed_in": "r²SCAN", "starting_structure": "a measured one from the Crystallography Open Database"}, "values": {"net_doping_per_cm3": [1e+18, 1e+19, 1e+20, 1e+21], "seebeck_coefficient_microvolt_per_K": {"300 K": [-528, -332, -157, -87], "600 K": [-672, -475, -287, -142], "900 K": [-756, -558, -362, -184]}, "seebeck_coefficient_with_scattering_by_density_of_states_microvolt_per_K": {"300 K": [-467, -271, -93, 45], "600 K": [-571, -374, -181, -14], "900 K": [-650, -452, -256, -74]}, "seebeck_coefficient_by_axis_microvolt_per_K": {"a": {"300 K": [-527, -331, -156, -84], "600 K": [-671, -474, -286, -141], "900 K": [-754, -556, -361, -182]}, "b": {"300 K": [-524, -328, -153, -89], "600 K": [-670, -473, -285, -141], "900 K": [-753, -555, -360, -182]}, "c": {"300 K": [-533, -337, -160, -87], "600 K": [-676, -479, -290, -146], "900 K": [-760, -562, -366, -188]}}, "conductivity_over_relaxation_time_1e18_per_ohm_m_s": {"300 K": [0.021, 0.21, 2.0, 12], "600 K": [0.013, 0.13, 1.3, 8.8], "900 K": [0.0081, 0.08, 0.78, 6.3]}, "conductivity_over_relaxation_time_by_axis_1e18_per_ohm_m_s": {"a": {"300 K": [0.025, 0.25, 2.3, 14], "600 K": [0.016, 0.16, 1.5, 10], "900 K": [0.0094, 0.093, 0.91, 7.3]}, "b": {"300 K": [0.019, 0.19, 1.8, 10], "600 K": [0.012, 0.12, 1.1, 7.8], "900 K": [0.0071, 0.071, 0.69, 5.6]}, "c": {"300 K": [0.019, 0.19, 1.8, 11], "600 K": [0.013, 0.13, 1.2, 8.4], "900 K": [0.0077, 0.077, 0.75, 6.1]}}, "fermi_level_above_the_conduction_band_bottom_eV": {"300 K": [-0.09, -0.03, 0.05, 0.17], "600 K": [-0.27, -0.15, -0.02, 0.12], "900 K": [-0.49, -0.31, -0.13, 0.06]}, "conductivity_mass_in_electron_masses": {"300 K": [1.3, 1.3, 1.4, 2.4], "600 K": [2.1, 2.1, 2.2, 3.2], "900 K": [3.5, 3.5, 3.6, 4.5]}, "seebeck_mass_in_electron_masses": {"300 K": [1.3, 1.3, 1.4, 3.0], "600 K": [2.0, 2.0, 2.1, 2.8], "900 K": [2.5, 2.5, 2.6, 2.8]}, "highest_power_factor_over_relaxation_time_1e10_W_per_m_K2_s": {"300 K": 8.7, "600 K": 18, "900 K": 21}, "doping_at_that_power_factor_per_cm3": {"300 K": 1e+21, "600 K": 1e+21, "900 K": 1e+21}, "seebeck_coefficient_at_that_power_factor_microvolt_per_K": {"300 K": -87, "600 K": -142, "900 K": -184}, "with_a_coefficient_of_at_least_100_microvolt_per_K": {"highest_power_factor_over_relaxation_time_1e10_W_per_m_K2_s": {"300 K": 6.5}, "doping_at_that_power_factor_per_cm3": {"300 K": 4e+20}, "seebeck_coefficient_at_that_power_factor_microvolt_per_K": {"300 K": -101}}, "gap_of_these_bands_eV": 5.06}, "ground_state": {"method": "r²SCAN", "program": "dft", "energy_above_hull_meV_per_atom": 0, "magnetic_order": "none"}, "notes_on_the_results": {"notes": ["The bands are r²SCAN's, corrected by a fit to HSE06's own levels at 38 k-points. Near the edges the fit misses a point that is left out of it by about 2 meV, on average.", "The bands have a gap of 5.06 eV, against a gap of 4.16 eV in r²SCAN with spin–orbit coupling.", "Within 0.3 eV of their bottom, the conduction bands have minima at Γ (one valley), at the zone-boundary point k = (0, 0.5, 0.5) (one valley, 0.15 eV higher), at the zone-boundary point k = (0, 0.5, 0.5) (one valley, 0.18 eV higher) and at the zone-boundary point k = (0.5, 0, 0.5) (one valley, 0.25 eV higher). Here k is in the reciprocal axes of the conventional cell. Valleys with a barrier of under 15 meV between them count as one.", "The highest power factor is sought among the dopings of 10¹⁷ to 10²¹ per cm³ that give the coefficient the carriers' own sign, and leave the Fermi level within 0.5 eV of the gap. At 300, 600 and 900 K it is still rising at one of those limits. At 300 K its coefficient is under 100 μV/K in size, so the carriers' own conduction of heat would leave a poor thermoelectric."]}, "run_times": {"this_property": ["r²SCAN+SOC single point with band energies, 5 runs (16 atoms, 36 k-points): from 12 s (bands at 8 k-points) to 42 s (bands at 58 k-points) on 16 vCPUs (AMD EPYC), summing to 1.9 min.", "Gaussian-process model of a hybrid's correction to the bands, 3 runs: 1 to 3 s each on 4 vCPUs (AMD EPYC), summing to 6 s.", "HSE06+SOC single point with band energies, 3 runs (16 atoms, 3×3×3 k-mesh, light settings): from 99 s (bands at 9 k-points) to 2.5 min (bands at 12 k-points) on 16 vCPUs (AMD EPYC), summing to 6.2 min.", "BoltzTraP2, band interpolation and Boltzmann transport (16 atoms, 26 bands, 113 irreducible k-points): 7 s on 4 vCPUs (AMD EPYC).", "BoltzTraP2, band interpolation and search for valleys (16 atoms, 26 bands, 113 irreducible k-points): 3 s on 4 vCPUs (AMD EPYC).", "Together these used 2.2 vCPU-hours."]}}